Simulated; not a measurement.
{"formula": "Mg3ZnO4", "space_group": "P-43m", "property": "dielectric response", "method": {"name": "r²SCAN perturbation theory, at 0 K", "program": "dft", "known_error": "In our tests against measurements, in r²SCAN, electronic permittivities of main-group and closed-shell compounds were typically 4% too high (65 crystals), and static ones under 20 were 4% off (85, mostly measured at room temperature)."}, "notes": ["The indices and the reflectance, at normal incidence, hold well below the gap and above the vibrations, and the polarisability is by Clausius and Mossotti's relation.", "Tensors have x along a and y in the plane of a and b, and a Born tensor is that of the atom at its site's listed position, with a row for each direction of the field.", "The listed frequencies are harmonic, at Γ and transverse, with each degenerate set given once. Stability away from Γ wasn't calculated.", "The static permittivity is for a cell that keeps its shape, so it leaves out any part from a piezoelectric strain.", "The remaining notes are on the crystal's structure and ground state.", "The gap in r²SCAN is typically 20 to 30% too narrow, by our tests."], "caution": "The crystal's structure or ground state is in some doubt; see the notes after the results.", "values": {"static_permittivity": 6.26, "electronic_permittivity": 3.12, "ionic_permittivity": 3.14, "refractive_index": 1.77, "principal_refractive_indices": [1.767, 1.767, 1.767], "birefringence": 0.0, "reflectance_below_the_gap": 0.077, "electronic_polarisability_Å3_per_formula_unit": 9.36, "static_permittivity_tensor": [[6.26, 0, 0], [0, 6.26, 0], [0, 0, 6.26]], "electronic_permittivity_tensor": [[3.12, 0, 0], [0, 3.12, 0], [0, 0, 3.12]], "born_charges_e": [{"site": "Mg", "mean": 1.86, "tensor": [[1.7, 0, 0], [0, 1.94, 0], [0, 0, 1.94]]}, {"site": "Zn", "mean": 1.92}, {"site": "O", "mean": -1.87, "tensor": [[-1.87, -0.13, -0.13], [-0.13, -1.87, -0.13], [-0.13, -0.13, -1.87]]}], "infrared_active_frequencies_cm-1": [186, 407, 480, 527], "permittivity_that_each_adds": [0.1, 0.73, 1.14, 1.17], "other_optical_frequencies_cm-1": [251, 527, 538, 547], "highest_polar_longitudinal_frequency_cm-1": 690}, "structure": {"cell": {"a": 4.557}, "sites": [["Mg", "3c", 0, 0.5, 0.5], ["Zn", "1a", 0, 0, 0], ["O", "4e", 0.2518, 0.2518, 0.2518]], "relaxed_in": "r²SCAN", "starting_structure": "a calculated one from the Alexandria database"}, "ground_state": {"method": "r²SCAN", "program": "dft", "energy_above_hull_meV_per_atom": 107, "magnetic_order": "none"}, "notes_on_the_results": {"notes": ["Of the 3.14 that the ions add to the mean permittivity, 1.17 comes from the vibration at 527 cm⁻¹ (kinetic energy 64% O and 36% Mg), 1.14 from that at 480 cm⁻¹ (66% Mg and 34% O) and 0.73 from that at 407 cm⁻¹ (53% O, 33% Mg and 14% Zn). The polar vibrations' mean frequency, weighted by what each adds and taken over inverse squares, is 474 cm⁻¹. That leaves out those under 407 cm⁻¹, which together add only 0.10.", "The lowest optical vibration's kinetic energy is 53% Zn, 28% Mg and 18% O, and the highest one's 100% O.", "The remaining notes are on the crystal's structure and ground state.", "Another structure of this formula, one from the Materials Project in space group Pm-3m, lies 85 meV per atom below the crystal."]}, "run_times": {"this_property": ["r²SCAN DFPT Γ-point phonons, permittivity and Born charges with their ground state (8 atoms, 5×5×5 k-mesh, further k-points of its own for the field's response): 24 s on 4 vCPUs (AMD EPYC)."]}}